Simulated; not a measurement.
{"material": "amorphous Ta₀.₉Ca₀.₁O₂.₃₅ on GaN", "family": "amorphous insulators on GaN and silicon carbide", "design": {"channel": "GaN", "host": "Ta", "guest": "Ca", "share": 0.1, "nitrogen": 0}, "what": "one periodic stack of amorphous Ta₀.₉Ca₀.₁O₂.₃₅ and GaN(0001), with two interfaces", "formula": "Ca3Ga120Ta28H18N120O82", "method": "Quenched from the melt with the learned potential PET-MAD, and partly relaxed in r²SCAN with the channel's inner planes held. The barriers use this stack's line-up, HSE06 edges for the channel, and dielectric-dependent PBE0 edges for the vibrating glass. The channel is two mirrored halves, whose backs are capped with hydrogen and face each other across a gap.", "check_against_measurements": {"summary": "Barriers for holes were compared with 18 photoemission values from three groups, mostly of simple oxides on GaN. A change of insulator within one group's values was 0.63 eV off, against 1.03 eV for predicting no change, but among the metal oxides alone it was hardly better than predicting no change. Barriers for electrons failed the same check (1.6 eV off, no better than no change), and oxynitrides, the interface's own dipole and the other properties are unchecked.", "properties": {"barrier for holes": {"bar": "missed, with an error in a change of 0.63 eV, where 0.5 was allowed and predicting no change gives 1.03", "least_change_taken_as_resolved": "0.65 eV"}}, "failed": {"barrier for electrons": "an error in a change of 1.63 eV, against a bar of 0.50 and 1.60 for predicting no change"}}, "known_limit": "Against 12 measured cases on GaN and SiC, ten of this method's conduction edges were within about 0.8 eV, as often high as low. MgO's was about 3 eV too low, and that of an oxide of Al and Ti 1.5 eV too high. So a change in the barrier for electrons between insulators was no better than predicting none.", "caveats": ["By our own rule, a cell is partly crystallised if its cations' strongest Bragg peak is over half a perfect crystal's. Glassy ones have 0.15 to 0.4 of it, and some lie between.", "The hybrid's gaps of these glasses can miss those of real films by about 2 eV either way. Silica's is 9.9 eV against a measured 8.9 (Afanas'ev and Stesmans, 2000), and MgO's barriers on GaN are 2.3 eV for holes and 0.1 for electrons, against a measured 1.2 and 2.8 (Supardan and colleagues, 2019)."], "against_photoemission": "This very pair wasn't compared. In the check's Ta₂O₅ on GaN, the insulator's conduction edge over the channel's valence edge is 0.78 eV above one group's measured value, and the barrier for holes is 0.44 eV above one group's measured value. This design may miss by another amount.", "quench_ps": 13.8, "partly_crystallised": false, "strongest_bragg_peak_of_the_cations": 0.224, "barriers_ev": {"electrons": 1.287, "holes": 1.286}, "r2scan_gap_at_one_k_point_ev": 2.428, "largest_force_left_ev_angstrom": 0.275, "structure_from_learned_potential": {"lattice_angstrom": [[9.567, 5.524, 0.0], [-9.567, 5.524, 0.0], [0.0, 0.0, 47.445]], "sites_fractional": [["Ga", 0.0017, 0.4995, 0.5893], ["Ga", 0.1622, 0.8316, 0.5897], ["Ga", 0.9974, 0.0015, 0.5914], ["Ga", 0.1637, 0.3312, 0.5905], ["Ga", 0.3325, 0.6664, 0.5926], ["Ga", 0.3314, 0.1683, 0.5909], ["Ga", 0.4972, 0.4986, 0.5925], ["Ga", 0.6613, 0.8277, 0.5918], ["Ga", 0.4981, 0.0035, 0.5912], ["Ga", 0.6667, 0.3384, 0.5935], ["Ga", 0.8315, 0.6694, 0.5882], ["Ga", 0.832, 0.1646, 0.5932], ["N", 0.1691, 0.6684, 0.5773], ["N", 0.3299, 0.0003, 0.5781], ["N", 0.1647, 0.1662, 0.5771], ["N", 0.3317, 0.5001, 0.5782], ["N", 0.497, 0.8353, 0.5788], ["N", 0.5008, 0.3344, 0.5782], ["N", 0.6609, 0.6631, 0.5769], ["N", 0.8265, 0.9956, 0.5784], ["N", 0.6673, 0.1712, 0.5796], ["N", 0.8341, 0.501, 0.578], ["N", 0.9984, 0.8364, 0.5771], ["N", 0.9964, 0.3291, 0.5772], ["Ga", 0.1678, 0.6669, 0.5364], ["Ga", 0.3331, 0.0004, 0.5367], ["Ga", 0.1664, 0.1666, 0.5365], ["Ga", 0.3335, 0.5002, 0.537], ["Ga", 0.4995, 0.8333, 0.5372], ["Ga", 0.5007, 0.334, 0.5371], ["Ga", 0.6649, 0.666, 0.5363], ["Ga", 0.8322, 0.9994, 0.5372], ["Ga", 0.6676, 0.168, 0.5376], ["Ga", 0.833, 0.4993, 0.5366], ["Ga", 0.0, 0.8345, 0.5362], ["Ga", 0.9994, 0.3319, 0.5365], ["N", 0.0, 0.5, 0.5231], ["N", 0.1667, 0.8333, 0.5231], ["N", 0.0, 0.0, 0.5231], ["N", 0.1667, 0.3333, 0.5231], ["N", 0.3333, 0.6667, 0.5231], ["N", 0.3333, 0.1667, 0.5231], ["N", 0.5, 0.5, 0.5231], ["N", 0.6667, 0.8333, 0.5231], ["N", 0.5, 0.0, 0.5231], ["N", 0.6667, 0.3333, 0.5231], ["N", 0.8333, 0.6667, 0.5231], ["N", 0.8333, 0.1667, 0.5231], ["Ga", 0.0, 0.5, 0.4819], ["Ga", 0.1667, 0.8333, 0.4819], ["Ga", 0.0, 0.0, 0.4819], ["Ga", 0.1667, 0.3333, 0.4819], ["Ga", 0.3333, 0.6667, 0.4819], ["Ga", 0.3333, 0.1667, 0.4819], ["Ga", 0.5, 0.5, 0.4819], ["Ga", 0.6667, 0.8333, 0.4819], ["Ga", 0.5, 0.0, 0.4819], ["Ga", 0.6667, 0.3333, 0.4819], ["Ga", 0.8333, 0.6667, 0.4819], ["Ga", 0.8333, 0.1667, 0.4819], ["N", 0.1667, 0.6667, 0.4684], ["N", 0.3333, 1.0, 0.4684], ["N", 0.1667, 0.1667, 0.4684], ["N", 0.3333, 0.5, 0.4684], ["N", 0.5, 0.8333, 0.4684], ["N", 0.5, 0.3333, 0.4684], ["N", 0.6667, 0.6667, 0.4684], ["N", 0.8333, 1.0, 0.4684], ["N", 0.6667, 0.1667, 0.4684], ["N", 0.8333, 0.5, 0.4684], ["N", 0.0, 0.8333, 0.4684], ["N", 1.0, 0.3333, 0.4684], ["Ga", 0.1667, 0.6667, 0.4271], ["Ga", 0.3333, 1.0, 0.4271], ["Ga", 0.1667, 0.1667, 0.4271], ["Ga", 0.3333, 0.5, 0.4271], ["Ga", 0.5, 0.8333, 0.4271], ["Ga", 0.5, 0.3333, 0.4271], ["Ga", 0.6667, 0.6667, 0.4271], ["Ga", 0.8333, 1.0, 0.4271], ["Ga", 0.6667, 0.1667, 0.4271], ["Ga", 0.8333, 0.5, 0.4271], ["Ga", 0.0, 0.8333, 0.4271], ["Ga", 1.0, 0.3333, 0.4271], ["N", 0.0, 0.5, 0.4137], ["N", 0.1667, 0.8333, 0.4137], ["N", 0.0, 0.0, 0.4137], ["N", 0.1667, 0.3333, 0.4137], ["N", 0.3333, 0.6667, 0.4137], ["N", 0.3333, 0.1667, 0.4137], ["N", 0.5, 0.5, 0.4137], ["N", 0.6667, 0.8333, 0.4137], ["N", 0.5, 0.0, 0.4137], ["N", 0.6667, 0.3333, 0.4137], ["N", 0.8333, 0.6667, 0.4137], ["N", 0.8333, 0.1667, 0.4137], ["Ga", 0.0, 0.5, 0.3724], ["Ga", 0.1667, 0.8333, 0.3724], ["Ga", 0.0, 0.0, 0.3724], ["Ga", 0.1667, 0.3333, 0.3724], ["Ga", 0.3333, 0.6667, 0.3724], ["Ga", 0.3333, 0.1667, 0.3724], ["Ga", 0.5, 0.5, 0.3724], ["Ga", 0.6667, 0.8333, 0.3724], ["Ga", 0.5, 0.0, 0.3724], ["Ga", 0.6667, 0.3333, 0.3724], ["Ga", 0.8333, 0.6667, 0.3724], ["Ga", 0.8333, 0.1667, 0.3724], ["N", 0.1667, 0.6667, 0.3589], ["N", 0.3333, 1.0, 0.3589], ["N", 0.1667, 0.1667, 0.3589], ["N", 0.3333, 0.5, 0.3589], ["N", 0.5, 0.8333, 0.3589], ["N", 0.5, 0.3333, 0.3589], ["N", 0.6667, 0.6667, 0.3589], ["N", 0.8333, 1.0, 0.3589], ["N", 0.6667, 0.1667, 0.3589], ["N", 0.8333, 0.5, 0.3589], ["N", 0.0, 0.8333, 0.3589], ["N", 1.0, 0.3333, 0.3589], ["H", 0.3333, 1.0, 0.3374], ["H", 0.1667, 0.1667, 0.3374], ["H", 0.3333, 0.5, 0.3374], ["H", 0.5, 0.8333, 0.3374], ["H", 0.6667, 0.6667, 0.3374], ["H", 0.6667, 0.1667, 0.3374], ["H", 0.8333, 0.5, 0.3374], ["H", 0.0, 0.8333, 0.3374], ["H", 1.0, 0.3333, 0.3374], ["Ga", 0.0057, 0.5023, 0.0004], ["Ga", 0.1697, 0.836, 0.0008], ["Ga", 0.0002, 0.9991, 0.0013], ["Ga", 0.1705, 0.3371, 0.0023], ["Ga", 0.3381, 0.6692, 0.999], ["Ga", 0.3354, 0.1721, 0.0018], ["Ga", 0.5058, 0.5065, 0.9997], ["Ga", 0.6662, 0.8375, 0.0], ["Ga", 0.5044, 0.0039, 0.0009], ["Ga", 0.672, 0.3405, 0.9993], ["Ga", 0.8415, 0.6727, 0.9996], ["Ga", 0.8362, 0.17, 0.9976], ["N", 0.1713, 0.6692, 0.0129], ["N", 0.3365, 0.0041, 0.0142], ["N", 0.1663, 0.1674, 0.0139], ["N", 0.3391, 0.5046, 0.0143], ["N", 0.499, 0.8361, 0.0142], ["N", 0.5048, 0.3388, 0.013], ["N", 0.675, 0.6738, 0.0131], ["N", 0.8338, 0.0043, 0.0129], ["N", 0.6717, 0.1727, 0.0124], ["N", 0.8393, 0.5048, 0.0135], ["N", 0.0051, 0.8355, 0.0146], ["N", 0.9996, 0.3339, 0.0136], ["Ga", 0.1677, 0.667, 0.0544], ["Ga", 0.3338, 0.0002, 0.0549], ["Ga", 0.1664, 0.1664, 0.0551], ["Ga", 0.3348, 0.5014, 0.0549], ["Ga", 0.4994, 0.8332, 0.0548], ["Ga", 0.5013, 0.3347, 0.0545], ["Ga", 0.6683, 0.6679, 0.0543], ["Ga", 0.8329, 0.0008, 0.0543], ["Ga", 0.668, 0.1679, 0.0541], ["Ga", 0.8343, 0.501, 0.0545], ["Ga", 0.0004, 0.833, 0.0551], ["Ga", 0.999, 0.3329, 0.0546], ["N", 0.0, 0.5, 0.0682], ["N", 0.1667, 0.8333, 0.0682], ["N", 0.0, 0.0, 0.0682], ["N", 0.1667, 0.3333, 0.0682], ["N", 0.3333, 0.6667, 0.0682], ["N", 0.3333, 0.1667, 0.0682], ["N", 0.5, 0.5, 0.0682], ["N", 0.6667, 0.8333, 0.0682], ["N", 0.5, 0.0, 0.0682], ["N", 0.6667, 0.3333, 0.0682], ["N", 0.8333, 0.6667, 0.0682], ["N", 0.8333, 0.1667, 0.0682], ["Ga", 0.0, 0.5, 0.1095], ["Ga", 0.1667, 0.8333, 0.1095], ["Ga", 0.0, 0.0, 0.1095], ["Ga", 0.1667, 0.3333, 0.1095], ["Ga", 0.3333, 0.6667, 0.1095], ["Ga", 0.3333, 0.1667, 0.1095], ["Ga", 0.5, 0.5, 0.1095], ["Ga", 0.6667, 0.8333, 0.1095], ["Ga", 0.5, 0.0, 0.1095], ["Ga", 0.6667, 0.3333, 0.1095], ["Ga", 0.8333, 0.6667, 0.1095], ["Ga", 0.8333, 0.1667, 0.1095], ["N", 0.1667, 0.6667, 0.123], ["N", 0.3333, 1.0, 0.123], ["N", 0.1667, 0.1667, 0.123], ["N", 0.3333, 0.5, 0.123], ["N", 0.5, 0.8333, 0.123], ["N", 0.5, 0.3333, 0.123], ["N", 0.6667, 0.6667, 0.123], ["N", 0.8333, 1.0, 0.123], ["N", 0.6667, 0.1667, 0.123], ["N", 0.8333, 0.5, 0.123], ["N", 0.0, 0.8333, 0.123], ["N", 1.0, 0.3333, 0.123], ["Ga", 0.1667, 0.6667, 0.1642], ["Ga", 0.3333, 1.0, 0.1642], ["Ga", 0.1667, 0.1667, 0.1642], ["Ga", 0.3333, 0.5, 0.1642], ["Ga", 0.5, 0.8333, 0.1642], ["Ga", 0.5, 0.3333, 0.1642], ["Ga", 0.6667, 0.6667, 0.1642], ["Ga", 0.8333, 1.0, 0.1642], ["Ga", 0.6667, 0.1667, 0.1642], ["Ga", 0.8333, 0.5, 0.1642], ["Ga", 0.0, 0.8333, 0.1642], ["Ga", 1.0, 0.3333, 0.1642], ["N", 0.0, 0.5, 0.1777], ["N", 0.1667, 0.8333, 0.1777], ["N", 0.0, 0.0, 0.1777], ["N", 0.1667, 0.3333, 0.1777], ["N", 0.3333, 0.6667, 0.1777], ["N", 0.3333, 0.1667, 0.1777], ["N", 0.5, 0.5, 0.1777], ["N", 0.6667, 0.8333, 0.1777], ["N", 0.5, 0.0, 0.1777], ["N", 0.6667, 0.3333, 0.1777], ["N", 0.8333, 0.6667, 0.1777], ["N", 0.8333, 0.1667, 0.1777], ["Ga", 0.0, 0.5, 0.219], ["Ga", 0.1667, 0.8333, 0.219], ["Ga", 0.0, 0.0, 0.219], ["Ga", 0.1667, 0.3333, 0.219], ["Ga", 0.3333, 0.6667, 0.219], ["Ga", 0.3333, 0.1667, 0.219], ["Ga", 0.5, 0.5, 0.219], ["Ga", 0.6667, 0.8333, 0.219], ["Ga", 0.5, 0.0, 0.219], ["Ga", 0.6667, 0.3333, 0.219], ["Ga", 0.8333, 0.6667, 0.219], ["Ga", 0.8333, 0.1667, 0.219], ["N", 0.1667, 0.6667, 0.2325], ["N", 0.3333, 1.0, 0.2325], ["N", 0.1667, 0.1667, 0.2325], ["N", 0.3333, 0.5, 0.2325], ["N", 0.5, 0.8333, 0.2325], ["N", 0.5, 0.3333, 0.2325], ["N", 0.6667, 0.6667, 0.2325], ["N", 0.8333, 1.0, 0.2325], ["N", 0.6667, 0.1667, 0.2325], ["N", 0.8333, 0.5, 0.2325], ["N", 0.0, 0.8333, 0.2325], ["N", 1.0, 0.3333, 0.2325], ["H", 0.3333, 1.0, 0.254], ["H", 0.1667, 0.1667, 0.254], ["H", 0.3333, 0.5, 0.254], ["H", 0.5, 0.8333, 0.254], ["H", 0.6667, 0.6667, 0.254], ["H", 0.6667, 0.1667, 0.254], ["H", 0.8333, 0.5, 0.254], ["H", 0.0, 0.8333, 0.254], ["H", 1.0, 0.3333, 0.254], ["O", 0.7796, 0.1455, 0.7816], ["O", 0.8617, 0.596, 0.8285], ["O", 0.3322, 0.6458, 0.6324], ["O", 0.0983, 0.907, 0.7309], ["O", 0.8356, 0.1741, 0.9582], ["O", 0.7236, 0.4297, 0.8713], ["Ta", 0.8249, 0.3322, 0.869], ["O", 0.0511, 0.7464, 0.7749], ["O", 0.3216, 0.4853, 0.6705], ["O", 0.8948, 0.5924, 0.6719], ["O", 0.6179, 0.8335, 0.9629], ["O", 0.8139, 0.7495, 0.7164], ["Ta", 0.5341, 0.6803, 0.9384], ["O", 0.0351, 0.4988, 0.6268], ["O", 0.5622, 0.1338, 0.6925], ["Ta", 0.375, 0.6935, 0.7388], ["Ta", 0.5248, 0.2552, 0.7162], ["O", 0.4254, 0.328, 0.7435], ["Ca", 0.935, 0.4583, 0.707], ["Ta", 0.4958, 0.6702, 0.6579], ["O", 0.1608, 0.191, 0.6735], ["O", 0.1363, 0.6176, 0.6785], ["O", 0.4522, 0.6771, 0.7062], ["Ta", 0.882, 0.1666, 0.9207], ["O", 0.2455, 0.0853, 0.8552], ["Ta", 0.9763, 0.1395, 0.6553], ["O", 0.1274, 0.8021, 0.6279], ["O", 0.0165, 0.5093, 0.96], ["Ta", 0.4688, 0.983, 0.6674], ["O", 0.6926, 0.4156, 0.7122], ["O", 0.719, 0.7284, 0.9263], ["O", 0.5302, 0.748, 0.899], ["O", 0.5299, 0.2203, 0.807], ["Ta", 0.8415, 0.6308, 0.8675], ["O", 0.4877, 0.026, 0.6298], ["Ta", 0.8644, 0.5052, 0.9401], ["O", 0.1738, 0.3582, 0.9647], ["O", 0.5265, 0.5411, 0.9621], ["Ta", 0.1821, 0.6507, 0.8717], ["O", 0.8491, 0.3763, 0.9122], ["O", 0.1838, 0.6782, 0.7355], ["O", 0.529, 0.858, 0.6703], ["Ta", 0.0896, 0.763, 0.6649], ["O", 0.5325, 0.7112, 0.7623], ["Ca", 0.4026, 0.3041, 0.8357], ["O", 0.1627, 0.3283, 0.63], ["Ta", 0.717, 0.2688, 0.7921], ["O", 0.0126, 0.3305, 0.6741], ["O", 0.8421, 0.4503, 0.7831], ["O", 0.3504, 0.0359, 0.9071], ["Ta", 0.6106, 0.6738, 0.7948], ["O", 0.2831, 0.8922, 0.678], ["O", 0.3578, 0.5085, 0.9193], ["O", 0.6159, 0.7732, 0.629], ["O", 0.0814, 0.2763, 0.782], ["O", 0.7318, 0.7088, 0.8665], ["O", 0.2841, 0.4995, 0.7519], ["Ta", 0.8711, 0.6468, 0.7898], ["O", 0.5687, 0.7481, 0.8274], ["O", 0.3334, 0.1644, 0.9627], ["Ta", 0.9107, 0.8411, 0.9325], ["O", 0.8856, 0.0153, 0.6851], ["O", 0.7651, 0.2688, 0.8319], ["O", 0.4113, 0.8749, 0.7477], ["O", 0.8459, 0.1563, 0.6316], ["O", 0.7873, 0.1585, 0.8854], ["Ta", 0.404, 0.1553, 0.7744], ["Ta", 0.148, 0.4852, 0.654], ["O", 0.3158, 0.6131, 0.858], ["O", 0.3375, 0.6506, 0.9597], ["O", 0.6754, 0.3828, 0.6324], ["O", 0.999, 0.0256, 0.6293], ["O", 0.1928, 0.8581, 0.9616], ["O", 0.7088, 0.3879, 0.9611], ["O", 0.4967, 0.4943, 0.8047], ["Ta", 0.9481, 0.9234, 0.7129], ["O", 0.3025, 0.8475, 0.8682], ["Ca", 0.6027, 0.5809, 0.7257], ["O", 0.0675, 0.9172, 0.9074], ["Ta", 0.7243, 0.544, 0.6533], ["O", 0.8763, 0.9889, 0.7439], ["O", 0.3578, 0.0729, 0.7361], ["Ta", 0.2022, 0.4843, 0.9364], ["O", 0.0513, 0.7479, 0.8658], ["O", 0.3344, 0.1946, 0.6291], ["O", 0.0058, 0.4771, 0.8615], ["O", 0.0287, 0.8778, 0.6783], ["Ta", 0.3416, 0.0178, 0.9465], ["Ta", 0.3263, 0.3117, 0.6561], ["O", 0.2878, 0.2205, 0.7897], ["O", 0.8867, 0.0043, 0.9178], ["Ta", 0.2051, 0.9452, 0.879], ["Ta", 0.5158, 0.6598, 0.8642], ["O", 0.8847, 0.6811, 0.9608], ["O", 0.1713, 0.616, 0.9093], ["O", 0.2934, 0.9681, 0.785], ["O", 0.6213, 0.6125, 0.6754], ["O", 0.9065, 0.2804, 0.732], ["O", 0.0593, 0.316, 0.9147], ["O", 0.4966, 0.0229, 0.9619], ["O", 0.4697, 0.4803, 0.8656], ["O", 0.9719, 0.9522, 0.9641], ["Ta", 0.2447, 0.3177, 0.7593], ["Ta", 0.2187, 0.86, 0.75], ["O", 0.8816, 0.6364, 0.9092], ["O", 0.5986, 0.2311, 0.7569], ["O", 0.7077, 0.5883, 0.7678], ["O", 0.4869, 0.4906, 0.6322], ["O", 0.1193, 0.2018, 0.7336], ["Ta", 0.9297, 0.1709, 0.7564], ["O", 0.8105, 0.6765, 0.6268], ["O", 0.4441, 0.3041, 0.685], ["O", 0.8115, 0.7738, 0.8029]]}, "structure_after_r2scan": {"lattice_angstrom": [[9.567, 5.524, 0.0], [-9.567, 5.524, 0.0], [0.0, 0.0, 47.445]], "sites_fractional": [["Ga", 0.0018, 0.4981, 0.5894], ["Ga", 0.1627, 0.83, 0.5894], ["Ga", 0.9978, 0.0009, 0.5912], ["Ga", 0.1638, 0.3298, 0.5908], ["Ga", 0.3322, 0.6639, 0.5922], ["Ga", 0.3313, 0.1667, 0.5915], ["Ga", 0.4951, 0.4958, 0.5923], ["Ga", 0.662, 0.8261, 0.592], ["Ga", 0.4982, 0.0021, 0.5912], ["Ga", 0.6667, 0.3362, 0.5932], ["Ga", 0.8317, 0.6673, 0.5884], ["Ga", 0.8316, 0.1634, 0.593], ["N", 0.1691, 0.6665, 0.5771], ["N", 0.33, 0.9992, 0.5781], ["N", 0.1655, 0.1654, 0.5773], ["N", 0.3308, 0.498, 0.5778], ["N", 0.4975, 0.8336, 0.579], ["N", 0.5003, 0.3324, 0.5783], ["N", 0.6611, 0.6611, 0.5771], ["N", 0.8265, 0.9944, 0.5783], ["N", 0.6671, 0.1695, 0.5793], ["N", 0.8343, 0.4995, 0.578], ["N", 0.9983, 0.835, 0.5772], ["N", 0.9967, 0.3279, 0.5774], ["Ga", 0.1678, 0.6666, 0.5363], ["Ga", 0.3331, 0.0005, 0.5368], ["Ga", 0.1667, 0.1668, 0.5366], ["Ga", 0.3331, 0.4997, 0.5369], ["Ga", 0.4996, 0.8332, 0.5373], ["Ga", 0.5004, 0.3337, 0.5372], ["Ga", 0.665, 0.6658, 0.5365], ["Ga", 0.8321, 0.9993, 0.5372], ["Ga", 0.6676, 0.1678, 0.5375], ["Ga", 0.833, 0.4992, 0.5366], ["Ga", 0.9999, 0.8344, 0.5362], ["Ga", 0.9995, 0.3318, 0.5366], ["N", 0.0, 0.5, 0.5231], ["N", 0.1667, 0.8333, 0.5231], ["N", 0.0, 0.0, 0.5231], ["N", 0.1667, 0.3333, 0.5231], ["N", 0.3333, 0.6667, 0.5231], ["N", 0.3333, 0.1667, 0.5231], ["N", 0.5, 0.5, 0.5231], ["N", 0.6667, 0.8333, 0.5231], ["N", 0.5, 0.0, 0.5231], ["N", 0.6667, 0.3333, 0.5231], ["N", 0.8333, 0.6667, 0.5231], ["N", 0.8333, 0.1667, 0.5231], ["Ga", 0.0, 0.5, 0.4819], ["Ga", 0.1667, 0.8333, 0.4819], ["Ga", 0.0, 0.0, 0.4819], ["Ga", 0.1667, 0.3333, 0.4819], ["Ga", 0.3333, 0.6667, 0.4819], ["Ga", 0.3333, 0.1667, 0.4819], ["Ga", 0.5, 0.5, 0.4819], ["Ga", 0.6667, 0.8333, 0.4819], ["Ga", 0.5, 0.0, 0.4819], ["Ga", 0.6667, 0.3333, 0.4819], ["Ga", 0.8333, 0.6667, 0.4819], ["Ga", 0.8333, 0.1667, 0.4819], ["N", 0.1667, 0.6667, 0.4684], ["N", 0.3333, 1.0, 0.4684], ["N", 0.1667, 0.1667, 0.4684], ["N", 0.3333, 0.5, 0.4684], ["N", 0.5, 0.8333, 0.4684], ["N", 0.5, 0.3333, 0.4684], ["N", 0.6667, 0.6667, 0.4684], ["N", 0.8333, 1.0, 0.4684], ["N", 0.6667, 0.1667, 0.4684], ["N", 0.8333, 0.5, 0.4684], ["N", 0.0, 0.8333, 0.4684], ["N", 1.0, 0.3333, 0.4684], ["Ga", 0.1667, 0.6667, 0.4271], ["Ga", 0.3333, 1.0, 0.4271], ["Ga", 0.1667, 0.1667, 0.4271], ["Ga", 0.3333, 0.5, 0.4271], ["Ga", 0.5, 0.8333, 0.4271], ["Ga", 0.5, 0.3333, 0.4271], ["Ga", 0.6667, 0.6667, 0.4271], ["Ga", 0.8333, 1.0, 0.4271], ["Ga", 0.6667, 0.1667, 0.4271], ["Ga", 0.8333, 0.5, 0.4271], ["Ga", 0.0, 0.8333, 0.4271], ["Ga", 1.0, 0.3333, 0.4271], ["N", 0.0, 0.5, 0.4137], ["N", 0.1667, 0.8333, 0.4137], ["N", 0.0, 0.0, 0.4137], ["N", 0.1667, 0.3333, 0.4137], ["N", 0.3333, 0.6667, 0.4137], ["N", 0.3333, 0.1667, 0.4137], ["N", 0.5, 0.5, 0.4137], ["N", 0.6667, 0.8333, 0.4137], ["N", 0.5, 0.0, 0.4137], ["N", 0.6667, 0.3333, 0.4137], ["N", 0.8333, 0.6667, 0.4137], ["N", 0.8333, 0.1667, 0.4137], ["Ga", 0.0, 0.5, 0.3724], ["Ga", 0.1667, 0.8333, 0.3724], ["Ga", 0.0, 0.0, 0.3724], ["Ga", 0.1667, 0.3333, 0.3724], ["Ga", 0.3333, 0.6667, 0.3724], ["Ga", 0.3333, 0.1667, 0.3724], ["Ga", 0.5, 0.5, 0.3724], ["Ga", 0.6667, 0.8333, 0.3724], ["Ga", 0.5, 0.0, 0.3724], ["Ga", 0.6667, 0.3333, 0.3724], ["Ga", 0.8333, 0.6667, 0.3724], ["Ga", 0.8333, 0.1667, 0.3724], ["N", 0.1667, 0.6667, 0.3589], ["N", 0.3333, 1.0, 0.3589], ["N", 0.1667, 0.1667, 0.3589], ["N", 0.3333, 0.5, 0.3589], ["N", 0.5, 0.8333, 0.3589], ["N", 0.5, 0.3333, 0.3589], ["N", 0.6667, 0.6667, 0.3589], ["N", 0.8333, 1.0, 0.3589], ["N", 0.6667, 0.1667, 0.3589], ["N", 0.8333, 0.5, 0.3589], ["N", 0.0, 0.8333, 0.3589], ["N", 1.0, 0.3333, 0.3589], ["H", 0.3333, 1.0, 0.3374], ["H", 0.1667, 0.1667, 0.3374], ["H", 0.3333, 0.5, 0.3374], ["H", 0.5, 0.8333, 0.3374], ["H", 0.6667, 0.6667, 0.3374], ["H", 0.6667, 0.1667, 0.3374], ["H", 0.8333, 0.5, 0.3374], ["H", 0.0, 0.8333, 0.3374], ["H", 1.0, 0.3333, 0.3374], ["Ga", 0.0042, 0.5001, 0.0002], ["Ga", 0.1688, 0.8342, 0.0008], ["Ga", 0.9985, 0.9965, 0.0012], ["Ga", 0.1692, 0.3347, 0.0025], ["Ga", 0.3368, 0.6664, 0.9986], ["Ga", 0.3345, 0.1705, 0.0017], ["Ga", 0.5052, 0.504, 0.9998], ["Ga", 0.6645, 0.8346, 0.9997], ["Ga", 0.5037, 0.0023, 0.0008], ["Ga", 0.6708, 0.338, 0.9994], ["Ga", 0.8413, 0.6702, 0.9992], ["Ga", 0.8353, 0.1679, 0.9977], ["N", 0.1704, 0.667, 0.0127], ["N", 0.336, 0.0025, 0.0141], ["N", 0.1651, 0.1648, 0.0139], ["N", 0.3385, 0.5028, 0.0141], ["N", 0.4979, 0.8338, 0.0138], ["N", 0.5041, 0.3368, 0.0131], ["N", 0.6746, 0.6717, 0.0129], ["N", 0.8323, 0.0016, 0.0128], ["N", 0.6709, 0.1707, 0.0125], ["N", 0.8385, 0.5028, 0.0134], ["N", 0.0041, 0.8332, 0.0145], ["N", 0.9987, 0.3324, 0.0136], ["Ga", 0.1676, 0.6667, 0.0543], ["Ga", 0.3337, 0.0, 0.0549], ["Ga", 0.1662, 0.166, 0.0551], ["Ga", 0.3347, 0.5013, 0.0548], ["Ga", 0.4992, 0.833, 0.0547], ["Ga", 0.5011, 0.3344, 0.0546], ["Ga", 0.6683, 0.6678, 0.0542], ["Ga", 0.8326, 0.0005, 0.0542], ["Ga", 0.6678, 0.1676, 0.0541], ["Ga", 0.8342, 0.5008, 0.0545], ["Ga", 0.0002, 0.8327, 0.0551], ["Ga", 0.9987, 0.3328, 0.0546], ["N", 0.0, 0.5, 0.0682], ["N", 0.1667, 0.8333, 0.0682], ["N", 0.0, 0.0, 0.0682], ["N", 0.1667, 0.3333, 0.0682], ["N", 0.3333, 0.6667, 0.0682], ["N", 0.3333, 0.1667, 0.0682], ["N", 0.5, 0.5, 0.0682], ["N", 0.6667, 0.8333, 0.0682], ["N", 0.5, 0.0, 0.0682], ["N", 0.6667, 0.3333, 0.0682], ["N", 0.8333, 0.6667, 0.0682], ["N", 0.8333, 0.1667, 0.0682], ["Ga", 0.0, 0.5, 0.1095], ["Ga", 0.1667, 0.8333, 0.1095], ["Ga", 0.0, 0.0, 0.1095], ["Ga", 0.1667, 0.3333, 0.1095], ["Ga", 0.3333, 0.6667, 0.1095], ["Ga", 0.3333, 0.1667, 0.1095], ["Ga", 0.5, 0.5, 0.1095], ["Ga", 0.6667, 0.8333, 0.1095], ["Ga", 0.5, 0.0, 0.1095], ["Ga", 0.6667, 0.3333, 0.1095], ["Ga", 0.8333, 0.6667, 0.1095], ["Ga", 0.8333, 0.1667, 0.1095], ["N", 0.1667, 0.6667, 0.123], ["N", 0.3333, 1.0, 0.123], ["N", 0.1667, 0.1667, 0.123], ["N", 0.3333, 0.5, 0.123], ["N", 0.5, 0.8333, 0.123], ["N", 0.5, 0.3333, 0.123], ["N", 0.6667, 0.6667, 0.123], ["N", 0.8333, 1.0, 0.123], ["N", 0.6667, 0.1667, 0.123], ["N", 0.8333, 0.5, 0.123], ["N", 0.0, 0.8333, 0.123], ["N", 1.0, 0.3333, 0.123], ["Ga", 0.1667, 0.6667, 0.1642], ["Ga", 0.3333, 1.0, 0.1642], ["Ga", 0.1667, 0.1667, 0.1642], ["Ga", 0.3333, 0.5, 0.1642], ["Ga", 0.5, 0.8333, 0.1642], ["Ga", 0.5, 0.3333, 0.1642], ["Ga", 0.6667, 0.6667, 0.1642], ["Ga", 0.8333, 1.0, 0.1642], ["Ga", 0.6667, 0.1667, 0.1642], ["Ga", 0.8333, 0.5, 0.1642], ["Ga", 0.0, 0.8333, 0.1642], ["Ga", 1.0, 0.3333, 0.1642], ["N", 0.0, 0.5, 0.1777], ["N", 0.1667, 0.8333, 0.1777], ["N", 0.0, 0.0, 0.1777], ["N", 0.1667, 0.3333, 0.1777], ["N", 0.3333, 0.6667, 0.1777], ["N", 0.3333, 0.1667, 0.1777], ["N", 0.5, 0.5, 0.1777], ["N", 0.6667, 0.8333, 0.1777], ["N", 0.5, 0.0, 0.1777], ["N", 0.6667, 0.3333, 0.1777], ["N", 0.8333, 0.6667, 0.1777], ["N", 0.8333, 0.1667, 0.1777], ["Ga", 0.0, 0.5, 0.219], ["Ga", 0.1667, 0.8333, 0.219], ["Ga", 0.0, 0.0, 0.219], ["Ga", 0.1667, 0.3333, 0.219], ["Ga", 0.3333, 0.6667, 0.219], ["Ga", 0.3333, 0.1667, 0.219], ["Ga", 0.5, 0.5, 0.219], ["Ga", 0.6667, 0.8333, 0.219], ["Ga", 0.5, 0.0, 0.219], ["Ga", 0.6667, 0.3333, 0.219], ["Ga", 0.8333, 0.6667, 0.219], ["Ga", 0.8333, 0.1667, 0.219], ["N", 0.1667, 0.6667, 0.2325], ["N", 0.3333, 1.0, 0.2325], ["N", 0.1667, 0.1667, 0.2325], ["N", 0.3333, 0.5, 0.2325], ["N", 0.5, 0.8333, 0.2325], ["N", 0.5, 0.3333, 0.2325], ["N", 0.6667, 0.6667, 0.2325], ["N", 0.8333, 1.0, 0.2325], ["N", 0.6667, 0.1667, 0.2325], ["N", 0.8333, 0.5, 0.2325], ["N", 0.0, 0.8333, 0.2325], ["N", 1.0, 0.3333, 0.2325], ["H", 0.3333, 1.0, 0.254], ["H", 0.1667, 0.1667, 0.254], ["H", 0.3333, 0.5, 0.254], ["H", 0.5, 0.8333, 0.254], ["H", 0.6667, 0.6667, 0.254], ["H", 0.6667, 0.1667, 0.254], ["H", 0.8333, 0.5, 0.254], ["H", 0.0, 0.8333, 0.254], ["H", 1.0, 0.3333, 0.254], ["O", 0.8159, 0.1565, 0.7805], ["O", 0.8626, 0.5951, 0.8268], ["O", 0.3327, 0.6377, 0.6316], ["O", 0.0917, 0.8699, 0.7229], ["O", 0.8326, 0.1665, 0.9584], ["O", 0.7181, 0.4131, 0.8691], ["Ta", 0.8207, 0.3158, 0.8676], ["O", 0.034, 0.7396, 0.7713], ["O", 0.3195, 0.48, 0.671], ["O", 0.9023, 0.5852, 0.6734], ["O", 0.6129, 0.8212, 0.9625], ["O", 0.7973, 0.7482, 0.7165], ["Ta", 0.5292, 0.6671, 0.9382], ["O", 0.0357, 0.4983, 0.627], ["O", 0.5663, 0.1295, 0.6917], ["Ta", 0.3913, 0.6986, 0.7348], ["Ta", 0.5268, 0.2446, 0.7163], ["O", 0.4447, 0.3156, 0.7472], ["Ca", 0.956, 0.4668, 0.7095], ["Ta", 0.4961, 0.6613, 0.657], ["O", 0.1566, 0.1849, 0.6742], ["O", 0.1475, 0.622, 0.6788], ["O", 0.4755, 0.6748, 0.7039], ["Ta", 0.8758, 0.1585, 0.9207], ["O", 0.2379, 0.0636, 0.8543], ["Ta", 0.9744, 0.1394, 0.6549], ["O", 0.1313, 0.7953, 0.6274], ["O", 0.0126, 0.5007, 0.9597], ["Ta", 0.4656, 0.9789, 0.6668], ["O", 0.6937, 0.4077, 0.7125], ["O", 0.7149, 0.717, 0.926], ["O", 0.5253, 0.7265, 0.898], ["O", 0.5378, 0.2025, 0.8055], ["Ta", 0.8369, 0.6136, 0.8669], ["O", 0.4879, 0.0253, 0.6296], ["Ta", 0.8589, 0.4929, 0.9396], ["O", 0.1675, 0.3473, 0.9649], ["O", 0.5223, 0.5287, 0.9618], ["Ta", 0.178, 0.6357, 0.8715], ["O", 0.8419, 0.3607, 0.9121], ["O", 0.1902, 0.6609, 0.7385], ["O", 0.5127, 0.8441, 0.6686], ["Ta", 0.0908, 0.7636, 0.6644], ["O", 0.5424, 0.7465, 0.7627], ["Ca", 0.4051, 0.2716, 0.836], ["O", 0.1606, 0.3244, 0.6303], ["Ta", 0.7263, 0.2559, 0.7895], ["O", 0.0134, 0.3302, 0.6739], ["O", 0.8316, 0.4418, 0.7804], ["O", 0.3436, 0.0265, 0.9071], ["Ta", 0.5993, 0.6679, 0.7913], ["O", 0.2787, 0.9003, 0.6768], ["O", 0.3515, 0.494, 0.9194], ["O", 0.6217, 0.7699, 0.6293], ["O", 0.1164, 0.3054, 0.786], ["O", 0.7245, 0.6885, 0.8658], ["O", 0.3242, 0.5085, 0.7478], ["Ta", 0.8615, 0.6392, 0.7882], ["O", 0.5599, 0.7235, 0.8267], ["O", 0.3324, 0.1611, 0.9627], ["Ta", 0.9055, 0.8336, 0.9327], ["O", 0.8795, 0.0109, 0.6843], ["O", 0.7723, 0.2601, 0.8301], ["O", 0.4087, 0.8773, 0.7336], ["O", 0.8444, 0.1566, 0.6313], ["O", 0.781, 0.1442, 0.8849], ["Ta", 0.4068, 0.1369, 0.7734], ["Ta", 0.1495, 0.485, 0.654], ["O", 0.3109, 0.5961, 0.8578], ["O", 0.3329, 0.6405, 0.9593], ["O", 0.6769, 0.3765, 0.6321], ["O", 0.9976, 0.026, 0.629], ["O", 0.1902, 0.855, 0.9617], ["O", 0.7047, 0.3783, 0.961], ["O", 0.4477, 0.4832, 0.7954], ["Ta", 0.9429, 0.9128, 0.7098], ["O", 0.3005, 0.8333, 0.8692], ["Ca", 0.5936, 0.5566, 0.7225], ["O", 0.0586, 0.9002, 0.907], ["Ta", 0.7351, 0.5362, 0.6538], ["O", 0.9212, 0.0056, 0.7425], ["O", 0.3455, 0.0639, 0.7346], ["Ta", 0.1965, 0.4726, 0.9364], ["O", 0.0483, 0.7312, 0.8658], ["O", 0.3317, 0.1896, 0.6298], ["O", 0.0013, 0.4632, 0.8614], ["O", 0.009, 0.8667, 0.6736], ["Ta", 0.3395, 0.0139, 0.9466], ["Ta", 0.324, 0.306, 0.657], ["O", 0.2979, 0.1989, 0.7926], ["O", 0.8798, 0.9949, 0.918], ["Ta", 0.1997, 0.9283, 0.8791], ["Ta", 0.5087, 0.6372, 0.8632], ["O", 0.8816, 0.6723, 0.9602], ["O", 0.1651, 0.6021, 0.9092], ["O", 0.2989, 0.9425, 0.7812], ["O", 0.6224, 0.5969, 0.6735], ["O", 0.952, 0.2951, 0.7325], ["O", 0.0548, 0.3039, 0.9145], ["O", 0.494, 0.0172, 0.9618], ["O", 0.4643, 0.4578, 0.8624], ["O", 0.9685, 0.9456, 0.9641], ["Ta", 0.2865, 0.3453, 0.768], ["Ta", 0.2192, 0.8494, 0.7456], ["O", 0.8711, 0.6176, 0.9082], ["O", 0.5997, 0.1989, 0.7553], ["O", 0.6843, 0.572, 0.7682], ["O", 0.4721, 0.4818, 0.6314], ["O", 0.1654, 0.2251, 0.7405], ["Ta", 0.9811, 0.1894, 0.7564], ["O", 0.817, 0.6693, 0.6273], ["O", 0.4405, 0.2981, 0.6869], ["O", 0.7994, 0.7672, 0.8002]]}, "definitions": "The barrier for holes is the channel's valence edge less the insulator's, and that for electrons is the insulator's conduction edge less the channel's. By our own rule, the glass's valence edge passes over one filled level for every 20 anions, which in oxides usually puts it 0.2 to 0.7 eV under the highest, and with nitrogen can put it further. Its conduction edge passes over up to as many empty levels that are spread over fewer than ten atoms.", "run_times": ["r²SCAN and HSE06 on the channel's crystal (4 atoms): 11 s on 16 vCPUs (Intel Xeon).", "melt, quench and vibrations of the glass with PET-MAD, 6 runs (97 atoms): 1,862 to 2,019 s each on 4 vCPUs (AMD EPYC).", "r²SCAN relaxation of the glass in the DFT code, 6 runs (97 atoms): 222 to 972 s each on 16 vCPUs (Intel Xeon).", "levels of the glass in the DFT code, once with HSE06 and twice with dielectric-dependent PBE0, 6 runs (97 atoms): 283 to 725 s each on 16 vCPUs (Intel Xeon).", "melt and quench of the insulator on the channel with PET-MAD, 10 runs (281 atoms): 801 to 2,322 s each on 16 vCPUs (AMD EPYC, Intel Xeon).", "r²SCAN relaxation of the stack in the DFT code, 10 runs (371 atoms): 545 to 1,282 s each on 16 vCPUs (Intel Xeon)."]}